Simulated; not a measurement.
{"material": "GaN with Lu on 33.3% of the cation sites, as a (0001) film at -3% biaxial strain", "wanted": "its permittivity, stiffness and piezoelectric constants", "series": ["GaN with 16 X on cation sites, in a cell of 48 formula units, as a film at -3% strain: the element X changes", "GaN with n Lu on cation sites, in a cell of 48 formula units, as a film at -3% strain: the number n changes", "GaN with 16 Lu on cation sites, in a cell of 48 formula units, as a film: the strain changes"], "method": "Plane-wave PAW DFT in our DFT code, at 0 K, in a neutral periodic cell of 48 formula units, Ga32Lu16N48, with a smooth cutoff centred at 570 eV (510 in HSE06). Structures were searched with the learned potential PET-MAD, and relaxed on the forces of r²SCAN+rVV10. The cations are in one fixed quasi-random arrangement. The film is a bulk cell with no surfaces, whose plane is held at this strain from the same composition's stress-free wurtzite phase (positive is tensile). Its height is free. Values in r²SCAN, PBEsol and LDA are each relaxed again in that functional, on its own lattice. Gaps are between the last filled and the first empty level on four k-points that include Γ, after a search for lower electronic states, and HSE06's are on the r²SCAN+rVV10 structures. Optical permittivities and Born charges are by perturbation theory, on k-points that our DFT code refines. The ions' harmonic response, the stiffness and the Berry phases are by finite differences on a shifted 2×2×2 k-mesh.", "definitions": "Permittivities are relative and at fixed strain, stiffnesses are at fixed field, and piezoelectric constants are the proper ones. All are those of one domain, with no part from moving walls, hopping defects or a change of phase. Axis 3 is c, from a cation to the anion that it bonds along c, and the tensors are averaged about it. d33f = e33/C33 and e31f = e31 − e33·C13/C33 are a clamped film's, kt² = e33²/(e33² + ε₀·ε33·C33), and the sound speed is the longitudinal one at open circuit. Stiffnesses are the slopes of the stress in the strained state, and C13 is that of σ3. The effective polar frequency is that at which one vibration with all the Born charges' strength would give the ions' part of the permittivity. The shifts are means along axis 3, for a field or a strain along it, and linearity is tested only there. Coordinations are Hoppe's effective ones.", "known_errors": ["Mean errors of r²SCAN+rVV10 against measurements at room temperature, with marks that were set beforehand: undoped wurtzites' stiffness, 5% on 15 values (mark 10%); undoped wurtzites' piezoelectric constants, 17% on 6 values (mark 20%); undoped wurtzites' static permittivity, 8% on 5 values (mark 15%); d33 in wurtzite alloys other than AlScN, 57% on 4 values (mark 30%), which misses; their gain in d33, 37% on 6 changes with doping (mark 50%); wurtzites' optical permittivity, 12% on 11 values (mark 10%) and 37% on 5 changes with doping (mark 50%), which misses.", "For GaN alone, the sizes were off by these amounts: static permittivity +0 to +1% (2 values); stiffness −2 to +5% (5 values); optical permittivity +1% (1 value).", "Most alloys' measured values are films' or resonators', and laboratories differ by up to about half, so that error may not all be the method's. Strained films, GaN's piezoelectric constants and hosts other than AlN, GaN and ZnO weren't checked against measurements.", "Against denser k-meshes, in three alloys, the semilocal permittivities, stiffnesses and e33 moved by 0.2% at most, and the shears' e by under 2%.", "In 8 polar cells VASP, along our DFT code's patterns of shifts, differed on average by 12.6% in the ions' part of ε33, 1.2% in e33 and 0.3% in C33.", "In 12 nitride alloys, the standard deviation between two or three quasi-random arrangements was 0 to 8% in e33, 1 to 12% in d33f and 0 to 5% in ε33."], "phases": {"wurtzite": {"static_permittivity_33": {"r²SCAN+rVV10": 11.6, "r²SCAN": 11.68, "PBEsol": 12.21, "LDA": 11.85}, "static_permittivity_11": {"r²SCAN+rVV10": 10.09, "r²SCAN": 10.1, "PBEsol": 10.65, "LDA": 10.4}, "optical_permittivity_33": {"r²SCAN+rVV10": 5.93, "r²SCAN": 5.91, "PBEsol": 6.46, "LDA": 6.37}, "optical_permittivity_11": {"r²SCAN+rVV10": 5.77, "r²SCAN": 5.73, "PBEsol": 6.28, "LDA": 6.21}, "e33_C_per_m2": {"r²SCAN+rVV10": 0.89, "r²SCAN": 0.81, "PBEsol": 0.83, "LDA": 0.89}, "e31_C_per_m2": {"r²SCAN+rVV10": -0.63, "r²SCAN": -0.61, "PBEsol": -0.6, "LDA": -0.61}, "e15_C_per_m2": {"r²SCAN+rVV10": -0.52, "r²SCAN": -0.49, "PBEsol": -0.49, "LDA": -0.51}, "d33f_pm_per_V": {"r²SCAN+rVV10": 3.11, "r²SCAN": 2.86, "PBEsol": 3.06, "LDA": 3.08}, "e31f_C_per_m2": {"r²SCAN+rVV10": -1.03, "r²SCAN": -0.97, "PBEsol": -0.98, "LDA": -1.03}, "thickness_coupling_kt2_percent": {"r²SCAN+rVV10": 2.6, "r²SCAN": 2.2, "PBEsol": 2.3, "LDA": 2.5}, "C33_GPa": {"r²SCAN+rVV10": 285, "r²SCAN": 283, "PBEsol": 271, "LDA": 288}, "C11_GPa": {"r²SCAN+rVV10": 279, "r²SCAN": 279, "PBEsol": 266, "LDA": 281}, "C12_GPa": {"r²SCAN+rVV10": 151, "r²SCAN": 148, "PBEsol": 145, "LDA": 155}, "C13_GPa": {"r²SCAN+rVV10": 130, "r²SCAN": 126, "PBEsol": 124, "LDA": 135}, "C44_GPa": {"r²SCAN+rVV10": 51, "r²SCAN": 52, "PBEsol": 49, "LDA": 50}, "sound_speed_along_c_km_per_s": {"r²SCAN+rVV10": 6.08, "r²SCAN": 6.06, "PBEsol": 5.92, "LDA": 6.03}, "gap_eV": {"r²SCAN+rVV10": 2.58, "r²SCAN": 2.58, "PBEsol": 2.14, "LDA": 2.33, "HSE06": 3.4}, "lattice_constants_A": {"r²SCAN+rVV10": [3.257, 5.424], "r²SCAN": [3.264, 5.438], "PBEsol": [3.258, 5.43], "LDA": [3.227, 5.381]}, "what_explains_them_in_r²SCAN+rVV10": {"c_over_a": 1.665, "mean_u": 0.3744, "least_and_most_buckling_of_a_column_A": [0.49, 0.8], "volume_per_cation_site_A3": 24.92, "density_g_per_cm3": 7.918, "by_element": {"Ga": {"coordination": 4.0, "bond_A": 1.947, "bader_charge_e": 1.64, "born_charge_11_33_e": [2.67, 2.8], "shift_against_N_pm_per_MV_per_cm": 0.25, "shift_against_N_pm_per_percent_of_strain": 0.48}, "Lu": {"coordination": 4.0, "bond_A": 2.145, "bader_charge_e": 1.92, "born_charge_11_33_e": [2.9, 3.03], "shift_against_N_pm_per_MV_per_cm": 0.3, "shift_against_N_pm_per_percent_of_strain": 1.96}, "N": {"coordination": 3.7, "bond_A": 1.99, "bader_charge_e": -1.73, "born_charge_11_33_e": [-2.75, -2.88]}}, "mean_stress_in_the_plane_GPa": -8.6, "effective_polar_frequency_11_33_per_cm": [534, 489], "ions'_part_of_the_permittivity_33": {"linear": 5.66, "between fields of ±1 MV/cm": 5.66}, "with_the_ions_clamped": {"e33_C_per_m2": -0.97, "C33_GPa": 386}, "ions'_part_of_e33_C_per_m2": {"linear": 1.85, "between strains of ±0.5%": 1.85}}}}, "changes": {"from": "GaN with Lu on 33.3% of the cation sites, as a (0001) film at 0% biaxial strain", "the wurtzite phase's static permittivity along c": {"r²SCAN+rVV10": -1.34, "r²SCAN": -1.3, "PBEsol": -1.41, "LDA": -1.34, "methods_agree_on_the_sign": "yes"}, "the wurtzite phase's e33, in C/m²": {"r²SCAN+rVV10": -0.86, "r²SCAN": -0.85, "PBEsol": -0.88, "LDA": -0.9, "methods_agree_on_the_sign": "yes"}, "the wurtzite phase's d33 with its plane clamped, in pm/V": {"r²SCAN+rVV10": -4.68, "r²SCAN": -4.54, "PBEsol": -4.97, "LDA": -4.85, "methods_agree_on_the_sign": "yes"}, "the wurtzite phase's thickness coupling kt², in %": {"r²SCAN+rVV10": -8.1, "r²SCAN": -7.5, "PBEsol": -7.9, "LDA": -8.4, "methods_agree_on_the_sign": "yes"}, "the wurtzite phase's C33, in GPa": {"r²SCAN+rVV10": 60, "r²SCAN": 58, "PBEsol": 58, "LDA": 62, "methods_agree_on_the_sign": "yes"}}, "r²SCAN+rVV10_structure_of_the_wurtzite_phase": {"cell_A": [[9.771, 0.0, 0.0], [0.0, 11.283, 0.0], [0.0, 0.0, 10.848]], "fractional_positions": {"Ga": "0.9976 0.0105 0.9947; 0.1670 0.2436 0.9976; 0.9973 0.1599 0.2453; 0.9939 0.0088 0.5008; 0.1540 0.2545 0.5014; 0.9946 0.1694 0.7483; 0.1641 0.4137 0.7497; 0.9930 0.6700 0.2616; 0.1566 0.9250 0.2578; 0.9924 0.4969 0.5115; 0.9936 0.6673 0.7446; 0.1589 0.9199 0.7483; 0.3329 0.1699 0.2595; 0.5075 0.4097 0.2539; 0.5125 0.2504 0.4934; 0.3334 0.4945 0.0073; 0.4997 0.7483 0.9942; 0.5125 0.9216 0.2575; 0.5124 0.7506 0.5047; 0.5055 0.9132 0.7409; 0.8306 0.2462 0.9910; 0.6732 0.1610 0.2591; 0.6767 0.9974 0.5003; 0.8340 0.2485 0.5040; 0.6736 0.1626 0.7400; 0.8329 0.4137 0.7456; 0.6579 0.5006 0.9947; 0.8394 0.9202 0.2570; 0.6790 0.5018 0.5056; 0.8319 0.7522 0.5058; 0.6727 0.6697 0.7424; 0.8393 0.9211 0.7427", "Lu": "0.1601 0.4071 0.2487; 0.9939 0.4900 0.9873; 0.1454 0.7571 0.0089; 0.1606 0.7533 0.4970; 0.3326 0.9944 0.0149; 0.5056 0.2544 0.0118; 0.3404 0.0042 0.4817; 0.3294 0.1612 0.7435; 0.5106 0.4140 0.7481; 0.3400 0.6715 0.2362; 0.3393 0.4950 0.4950; 0.3351 0.6711 0.7644; 0.6692 0.9998 0.9974; 0.8276 0.4108 0.2540; 0.8219 0.7518 0.9937; 0.6681 0.6714 0.2559", "N": "0.9978 0.0007 0.1813; 0.1653 0.2281 0.1787; 0.9947 0.1695 0.4314; 0.1477 0.4161 0.4454; 0.9996 0.0076 0.6826; 0.1485 0.2550 0.6813; 0.9990 0.1732 0.9320; 0.1815 0.4049 0.9343; 0.9944 0.5146 0.1841; 0.1513 0.7606 0.2110; 0.9810 0.6560 0.4416; 0.1476 0.9311 0.4331; 0.9990 0.4994 0.6959; 0.1532 0.7558 0.6982; 0.9889 0.6623 0.9204; 0.1541 0.9303 0.9283; 0.3370 0.0007 0.2237; 0.5057 0.2423 0.2117; 0.3303 0.1937 0.4400; 0.5279 0.4123 0.4342; 0.3320 0.9803 0.6824; 0.5136 0.2381 0.6720; 0.3310 0.1670 0.9422; 0.4939 0.4270 0.9429; 0.3450 0.4842 0.1903; 0.5109 0.7736 0.1700; 0.3511 0.6760 0.4363; 0.5260 0.9078 0.4348; 0.3241 0.4958 0.6916; 0.5146 0.7524 0.6819; 0.3291 0.6629 0.9706; 0.4982 0.9040 0.9200; 0.6742 0.0017 0.2004; 0.8332 0.2348 0.1752; 0.6746 0.1619 0.4399; 0.8351 0.4120 0.4544; 0.6715 0.9982 0.6832; 0.8340 0.2493 0.6848; 0.6728 0.1706 0.9189; 0.8088 0.4064 0.9269; 0.6553 0.4972 0.1747; 0.8451 0.7610 0.1932; 0.6730 0.6653 0.4540; 0.8391 0.9165 0.4407; 0.6851 0.5094 0.6827; 0.8353 0.7560 0.6879; 0.6480 0.6579 0.9231; 0.8473 0.9261 0.9214"}}, "run_times": ["one phase's search with PET-MAD, and its r²SCAN+rVV10 relaxations in our DFT code (96 atoms): 214 s on 4 vCPUs (AMD EPYC).", "one phase's search with PET-MAD, and its r²SCAN+rVV10 relaxations in our DFT code (96 atoms): 116 s on 8 vCPUs (AMD EPYC).", "one phase's r²SCAN+rVV10 relaxations in our DFT code as a clamped film, with starts and steps from PET-MAD (96 atoms): 237 s on 8 vCPUs (Intel Xeon).", "r²SCAN+rVV10 relaxations and responses to fields and strains, for 1 phase, in our DFT code (96 atoms): 10,249 s on 16 vCPUs (Intel Xeon).", "the phases relaxed again in r²SCAN, in our DFT code, with steps from PET-MAD (96 atoms): 283 s on 8 vCPUs (Intel Xeon).", "r²SCAN relaxations and responses to fields and strains, for 1 phase, in our DFT code (96 atoms): 8,145 s on 16 vCPUs (Intel Xeon).", "the phases relaxed again in PBEsol, in our DFT code, with steps from PET-MAD (96 atoms): 190 s on 8 vCPUs (Intel Xeon).", "PBEsol relaxations and responses to fields and strains, for 1 phase, in our DFT code (96 atoms): 2,925 s on 16 vCPUs (AMD EPYC).", "the phases relaxed again in LDA, in our DFT code, with steps from PET-MAD (96 atoms): 119 s on 8 vCPUs (Intel Xeon).", "LDA relaxations and responses to fields and strains, for 1 phase, in our DFT code (96 atoms): 2,844 s on 16 vCPUs (AMD EPYC).", "HSE06 single points in our DFT code, with a search for lower electronic states (96 atoms): 14 s on one H100."]}